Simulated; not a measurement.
{"formula": "ScHf2Cu4Ge4", "space_group": "Immm", "property": "orbital make-up of the electronic states", "method": {"name": "r²SCAN, with Löwdin's projections of the states", "program": "our DFT code", "known_error": "In our tests on 61 crystals, our DFT code and VASP agreed within 0.05 eV on a centre and 1 point on a share nine times in ten, but another choice of orbitals often changes a share by 10 to 60% of itself, and typically moves a centre by 0.1 eV, or by 0.3 for an early metal's d and 0.7 for a metal's p."}, "notes": ["Our DFT code projects the states on free atoms' orbitals, made orthogonal by Löwdin's method, and our own script averages over energy, so counts and shares are approximate.", "A shell's centre is the mean energy of the middle 80% of its filled states, over all its element's atoms, and its marks are the means around their 10% and 90% points. Its count includes its share of the bonds, so a formally empty shell has one too.", "Energies are from the Fermi level, and states are counted down to −12 eV, or −17 for Sc 3d, Hf 5d, Ge 4s and Ge 4p. A shell may have gaps between its marks, so its centre is a mean and needn't be a level. Weight in a distant band can pull a mark far out, and the centre too.", "Densities of states are of both spins, and are converged to about 5%, except beside narrow peaks and in dips. Those at the Fermi level are averaged over about 0.1 eV, so beside a steep edge they take in its tail.", "The rest of the states lies in shells that aren't named, such as most elements' outer s, or in no orbital, as between the atoms. Most metals' empty p shells aren't projected on, so their neighbours' counts and shares take in part of that weight.", "The d shell of Sc is wide enough to take in part of the neighbours' states, so its weight in the filled states and at the Fermi level can be too high.", "These states are calculated without spin–orbit coupling, which would split Hf 5d."], "structure": {"cell": {"a": 3.969, "b": 6.525, "c": 13.187}, "sites": [["Sc", "2a", 0, 0, 0], ["Hf", "4j", 0.5, 0, 0.3761], ["Cu", "8l", 0, 0.3056, 0.3273], ["Ge", "4h", 0, 0.1985, 0.5], ["Ge", "4i", 0, 0, 0.2161]], "relaxed_in": "r²SCAN", "starting_structure": "a calculated one from the Open Quantum Materials Database"}, "values": {"filled_shells": {"Sc 3d": {"electrons_per_atom": 2.0, "centre_eV": -2.39, "lower_mark_eV": -6.8, "upper_mark_eV": -0.4}, "Hf 5d": {"electrons_per_atom": 3.2, "centre_eV": -3.2, "lower_mark_eV": -8.2, "upper_mark_eV": -0.7}, "Cu 3d": {"electrons_per_atom": 9.7, "centre_eV": -4.17, "lower_mark_eV": -5.3, "upper_mark_eV": -2.9}, "Ge 4s": {"electrons_per_atom": 1.4, "centre_eV": -9.89, "lower_mark_eV": -11.7, "upper_mark_eV": -4.6}, "Ge 4p": {"electrons_per_atom": 3.3, "centre_eV": -4.03, "lower_mark_eV": -7.0, "upper_mark_eV": -1.5}}, "states_at_the_fermi_level_per_eV_per_atom": 0.3, "mean_states_per_eV_per_atom_in_ranges_from_the_fermi_level": {"−1.5 to 0 eV": 0.28, "−0.3 to 0 eV": 0.29, "0 to 0.3 eV": 0.39, "0 to 1.5 eV": 0.45}, "shares_at_the_fermi_level_percent": {"Hf 5d": 42, "Sc 3d": 20, "Ge 4p": 18, "Cu 3d": 9, "Ge 4s": 2, "the rest": 9}, "states_at_the_fermi_level_per_eV_per_atom_of_its_element": {"Sc 3d": 0.67, "Hf 5d": 0.69, "Cu 3d": 0.077, "Ge 4s": 0.015, "Ge 4p": 0.15}}, "ground_state": {"method": "r²SCAN", "program": "our DFT code", "energy_above_hull_meV_per_atom": 24, "magnetic_order": "none"}, "notes_on_the_results": {"notes": ["Within 1.5 eV of the Fermi level the density of states, per eV and atom and averaged over about 0.1 eV, is highest (0.56) at +1.10 eV. Within 1.5 eV of the Fermi level it is lowest (0.18) at −0.70 eV."]}, "run_times": {"this_property": ["Our DFT code, r²SCAN single point with density of states (11 atoms, 9×9×9 k-mesh, 17×17×17 k-mesh for the density of states): 84 s on 16 vCPUs (AMD EPYC)."]}}